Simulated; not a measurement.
{"formula": "NaAcBe2H8", "space_group": "P-3", "property": "electric field gradients and quadrupole couplings", "method": {"name": "r²SCAN", "program": "dft", "known_error": "In our tests on 74 crystals, 83 quadrupole couplings of various elements lay typically 10% from the measured ones, and within 25% four times in five, though small ones can be far off."}, "notes": ["The gradients are for atoms at rest. Vzz is the tensor's principal value of largest size. A coupling is the size of eQVzz/h, for the isotope's tabulated quadrupole moment Q (Stone, IAEA, INDC(NDS)-0833, 2021). A site's number counts its element's sites in the structure's order.", "We haven't compared a gradient at Ac with measurement, so the known error doesn't cover it.", "Our tests had no ²H.", "The values leave out spin–orbit coupling.", "The remaining notes are on the crystal's structure and ground state.", "The gap in r²SCAN is typically 20 to 30% too narrow, by our tests.", "With spin–orbit coupling a gap in r²SCAN is usually too narrow, so it needn't be nearer the real one than the gap without."], "values": {"sites": {"Na": {"Vzz_1e21_V_per_m2": -0.97, "asymmetry": 0.0, "Vzz_axis": "along c", "isotope": "23Na", "quadrupole_coupling_size_MHz": 2.44, "highest_NQR_line_MHz": 1.22}, "Ac": {"Vzz_1e21_V_per_m2": -15.3, "asymmetry": 0.0}, "Be": {"Vzz_1e21_V_per_m2": 0.45, "asymmetry": 0.0, "isotope": "9Be", "quadrupole_coupling_size_MHz": 0.579, "highest_NQR_line_MHz": 0.29}, "H1": {"Vzz_1e21_V_per_m2": 0.55, "asymmetry": 0.0, "isotope": "2H", "quadrupole_coupling_size_MHz": 0.038, "highest_NQR_line_MHz": 0.028}, "H2": {"Vzz_1e21_V_per_m2": 0.92, "asymmetry": 0.31, "isotope": "2H", "quadrupole_coupling_size_MHz": 0.063, "highest_NQR_line_MHz": 0.053}}}, "structure": {"cell": {"a": 4.667, "c": 7.432}, "sites": [["Na", "1a", 0, 0, 0], ["Ac", "1b", 0, 0, 0.5], ["Be", "2d", "1/3", "2/3", 0.2709], ["H", "2d", "1/3", "2/3", 0.4716], ["H", "6g", 0.0687, 0.3493, 0.2274]], "relaxed_in": "r²SCAN", "starting_structure": "a calculated one from the Alexandria database"}, "ground_state": {"method": "r²SCAN", "program": "dft", "energy_above_hull_meV_per_atom": 15, "magnetic_order": "none"}, "run_times": {"this_property": ["r²SCAN single point with electric field gradients (12 atoms, 320 k-points): 9 s on 4 vCPUs (AMD EPYC)."]}}